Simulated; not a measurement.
{"formula": "C6H15NO8", "space_group": "P2_1", "property": "surface energy and band edges", "of": {"face": "(1 0 1)", "termination": "H (out of 3 H), with HO at 0.50 Å, H at 0.94 Å, O at 1.05 Å, 2 H (out of 3 H) at 1.34 Å and N at 1.53 Å beneath it as cut"}, "method": {"name": "r²SCAN+rVV10 on a slab, with HSE06 for the band edges that are marked so", "program": "dft", "known_error": "In our tests on ten faces, ionisation energies were on average 0.4 eV off in HSE06 and 0.8 in r²SCAN, and up to 1.1 and 1.7 too low (MgO), and seven faces' affinities 0.3 and 0.4 eV off on average, and up to 0.9 and 1.2; the surface energy is untested."}, "notes": ["The band edges are the crystal's own, and leave out the face's states in the gap.", "Layers, chains or molecules can stay where the learned potential left them, with forces under the limit, so the outer atoms' moves are unsure.", "The cut isn't flat, but goes round some atoms.", "The cut breaks only hydrogen bonds, 9.2 H···O (1.70 to 1.81 Å) per nm², for the two new faces together.", "The slab is bare and stoichiometric. A learned potential (PET-OMat) chose its cut and starting positions, from which r²SCAN+rVV10 relaxed it, with its middle held. A reconstruction may have been missed.", "The remaining notes are on the crystal's structure and ground state.", "The gap in r²SCAN+rVV10 is typically 20 to 30% too narrow, by our tests."], "caution": "Some of these results are doubtful; see the notes after them.", "structure": {"cell": {"a": 7.382, "b": 7.473, "c": 8.617, "beta": 92.51}, "sites": [["C", "2a", 0.1552, 0, 0.3379], ["C", "2a", 0.2048, 0.1892, 0.2868], ["C", "2a", 0.2917, 0.71, 0.4223], ["C", "2a", 0.2959, 0.6433, 0.9377], ["C", "2a", 0.334, 0.9024, 0.3793], ["C", "2a", 0.3259, 0.8352, 0.8891], ["H", "2a", 0.0552, 0.3545, 0.7391], ["H", "2a", 0.0133, 0.6359, 0.9548], ["H", "2a", 0.0755, 0.0111, 0.4417], ["H", "2a", 0.1252, 0.7165, 0.1127], ["H", "2a", 0.1277, 0.4953, 0.0768], ["H", "2a", 0.1889, 0.8223, 0.6884], ["H", "2a", 0.2457, 0.2467, 0.582], ["H", "2a", 0.2243, 0.116, 0.7263], ["H", "2a", 0.2849, 0.5557, 0.837], ["H", "2a", 0.3145, 0.4579, 0.3576], ["H", "2a", 0.3257, 0.9233, 0.9901], ["H", "2a", 0.3964, 0.9658, 0.4838], ["H", "2a", 0.4107, 0.6004, 0.0122], ["H", "2a", 0.4601, 0.8414, 0.8395], ["H", "2a", 0.4488, 0.3438, 0.7339], ["O", "2a", 0.0552, 0.9098, 0.2187], ["O", "2a", 0.1746, 0.2408, 0.1516], ["O", "2a", 0.189, 0.9002, 0.7809], ["O", "2a", 0.2081, 0.6739, 0.539], ["O", "2a", 0.2355, 0.2433, 0.6962], ["O", "2a", 0.2807, 0.283, 0.3958], ["O", "2a", 0.3485, 0.5922, 0.3251], ["O", "2a", 0.442, 0.9179, 0.2506], ["N", "2a", 0.1291, 0.6203, 0.0266]], "relaxed_in": "r²SCAN+rVV10", "starting_structure": "a measured one from the Crystallography Open Database", "slab": {"atoms": 180, "thickness_A": 16.4, "surface_cell": {"a": 7.47, "b": 11.59, "gamma": 90.0}}}, "values": {"surface_energy_J_per_m2": 0.32, "ionisation_energy_eV": 6.99, "electron_affinity_eV": 1.95, "ionisation_energy_hse06_eV": 7.81, "electron_affinity_hse06_eV": 1.46, "gap_at_face_eV": 4.77, "filled_surface_states_above_valence_top_eV": 0.27, "tensile_surface_stress_averaged_over_directions_N_per_m": 0.2, "outer_atoms_move_out_from_slab_middle_A": {"H": -0.57}}, "ground_state": {"method": "r²SCAN+rVV10", "program": "dft", "energy_above_hull_meV_per_atom": 132, "magnetic_order": "none"}, "notes_on_the_results": {"notes": ["Relaxing moves H atoms by up to 2.0 Å, so the values are of a face that has rearranged, and may no longer end as it was cut.", "Another cut of this face gives 0.36 J/m².", "The remaining notes are on the crystal's structure and ground state.", "Its volume ends 5% smaller than in the measured structure from which it began. The calculation leaves out thermal and zero-point expansion."]}, "run_times": {"this_property": ["The learned potential PET-OMat, first guess at the structure, which DFT may not use (60 atoms): 20 s on 4 vCPUs (Intel Xeon).", "The learned potential PET-OMat, screening and relaxations of candidate slabs, 4 runs: from 8.8 min (at most 128 atoms, 1 face) to 24 min (at most 200 atoms, 6 faces) on 16 vCPUs (AMD EPYC), summing to 63 min.", "r²SCAN+rVV10 relaxation in a fixed cell, 8 runs (cell with vacuum): from 45 s (120 atoms, 6 k-points, 9 steps) to 3.2 min (180 atoms, 6 k-points, 13 steps) on 16 vCPUs, summing to 11 min.", "r²SCAN+rVV10 single point, 15 runs: from 6 s (60 atoms, 3×3×3 k-mesh) to 1.8 min (180 atoms, 9 k-points, cell with vacuum) on 16 vCPUs, summing to 7.7 min.", "r²SCAN+rVV10 single point with band energies, 6 runs: from 12 s (60 atoms, 12 k-points, bands at 1 k-point) to 2.2 min (180 atoms, 9 k-points, bands at 16 k-points, cell with vacuum) on 16 vCPUs, summing to 6.5 min.", "HSE06 single point with band energies (60 atoms, 12 k-points, bands at 3 k-points): 34 s on 16 vCPUs (AMD EPYC).", "HSE06 single point, 4 runs (120 atoms, 4 k-points, cell with vacuum): 47 s to 2.6 min each on 16 vCPUs, summing to 5.2 min.", "Together these used 25 vCPU-hours.", "These runs were for 4 cuts of its faces together."]}}